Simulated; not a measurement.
{"series": "H on O in β-Ga₂O₃", "what_changes": "the dopant's concentration, and with it the shape of its ordered array", "about": "These values are gathered from the members' own records, and the series may have further members that aren't given here. A pair of members is compared in the methods that have both. The methods disagree on it if two put it in opposite orders, each by more than any stated margin, and it's otherwise too close to tell if one is within that margin. Signs are counted likewise. A percentage is null where the mean size is within the margin. Agreement between methods doesn't show that they're right.", "quantities": [{"quantity": "free electrons for each dopant, with holes negative", "methods_and_checks": ["Plane-wave PAW calculations in VASP 6.6.1 (our patched build) of ordered supercells with the undoped lattice, on r²SCAN's structures (with rVV10 in a layered host), with no spin–orbit coupling. Our own script unfolds their bands onto the host's."], "members": [{"member": "1.11% of the O sites (6.3×10²⁰ cm⁻³)", "note": "It takes the site O 4i, beside 3 Ga (1 of them tetrahedral). Another site or form lies close, and the other methods might prefer it.", "r²SCAN": 1.0, "TASK": 1.0, "LAK": 1.0}, {"member": "1.67% of the O sites (9.5×10²⁰ cm⁻³)", "note": "It takes the site O 4i, beside 3 Ga (1 of them tetrahedral). Another site or form lies close, and the other methods might prefer it. In HSE06, r²SCAN, TASK and LAK its effect on the Fermi level is uncertain.", "HSE06": 1.0, "r²SCAN": 1.0, "TASK": 1.0, "LAK": 1.0}, {"member": "2.78% of the O sites (1.6×10²¹ cm⁻³)", "note": "It takes the site O 4i, beside 3 Ga (1 of them tetrahedral). Another site or form lies close, and the other methods might prefer it. In HSE06, r²SCAN, TASK and LAK its effect on the Fermi level is uncertain. In TASK it mixes so much with the band that its mass is rough.", "HSE06": 1.0, "r²SCAN": 1.0, "TASK": 1.0, "LAK": 1.0}, {"member": "5.56% of the O sites (3.2×10²¹ cm⁻³)", "note": "It takes the site O 4i, beside 3 Ga (1 of them tetrahedral). Another site or form lies close, and the other methods might prefer it. In HSE06, r²SCAN, TASK and LAK its carriers are neither clearly free nor clearly bound."}], "agreement": {"margin": 0.15, "all methods": {"on_each_member's_sign": {"agree": 3, "disagree": 0}, "on_each_pair's_order": {"agree": 0, "disagree": 0, "too_close_to_tell": 3}}, "TASK against r²SCAN": {"on_each_member's_sign": {"agree": 3, "disagree": 0}, "on_each_pair's_order": {"agree": 0, "disagree": 0, "too_close_to_tell": 3}, "mean_difference": 0.0, "mean_absolute_difference_as_percent_of_the_mean_size": 0.0, "mean_absolute_difference_in_changes_between_members_as_percent_of_their_mean_size": null}, "LAK against r²SCAN": {"on_each_member's_sign": {"agree": 3, "disagree": 0}, "on_each_pair's_order": {"agree": 0, "disagree": 0, "too_close_to_tell": 3}, "mean_difference": 0.0, "mean_absolute_difference_as_percent_of_the_mean_size": 0.0, "mean_absolute_difference_in_changes_between_members_as_percent_of_their_mean_size": null}, "HSE06 against r²SCAN": {"on_each_member's_sign": {"agree": 2, "disagree": 0}, "on_each_pair's_order": {"agree": 0, "disagree": 0, "too_close_to_tell": 1}, "mean_difference": 0.0, "mean_absolute_difference_as_percent_of_the_mean_size": 0.0, "mean_absolute_difference_in_changes_between_members_as_percent_of_their_mean_size": null}}}, {"quantity": "the change in the gap between the host's band edges, at the undoped lattice, in eV", "methods_and_checks": ["Plane-wave PAW calculations in VASP 6.6.1 (our patched build) of ordered supercells with the undoped lattice, on r²SCAN's structures (with rVV10 in a layered host), with no spin–orbit coupling. Our own script unfolds their bands onto the host's. None of these functionals has the carriers' dynamical screening, which narrows a real doped crystal's gap, and only the hybrid has part of their exchange. The gap's narrowing by carriers missed our check: for Si in β-Ga₂O₃ and Zn in GaAs, HSE06 gave only about 12% of that inferred from measurements, and the meta-GGAs about 5%. For 11 isovalent dopants in tetrahedral hosts and In₂O₃, HSE06's change of gap, with the lattice free, always had the measured sign, and a median error of 0.02 eV, or 18% (15 to 34% in the meta-GGAs). It missed our check on the differences between one host's dopants. The array's shape matters. For 147 dopants in two shapes of cell, scaled to one concentration, r²SCAN's change of gap differed by a median of 0.012 eV (28% of it), and for one in ten by over 0.04 eV, or more than its own size. The edges are the host's own, at a point 0.70 Å⁻¹ from Γ and at Γ, and each is the mean of any states that the dopant splits, at one k-point of the cell. Its own states, a split-off one or another valley may lie further into the gap."], "members": [{"member": "1.11% of the O sites (6.3×10²⁰ cm⁻³)", "note": "It takes the site O 4i, beside 3 Ga (1 of them tetrahedral). Another site or form lies close, and the other methods might prefer it.", "r²SCAN": 0.081, "TASK": 0.05, "LAK": 0.079}, {"member": "1.67% of the O sites (9.5×10²⁰ cm⁻³)", "note": "It takes the site O 4i, beside 3 Ga (1 of them tetrahedral). Another site or form lies close, and the other methods might prefer it. In HSE06, r²SCAN, TASK and LAK its effect on the Fermi level is uncertain.", "HSE06": 0.031, "r²SCAN": 0.128, "TASK": 0.082, "LAK": 0.124}, {"member": "2.78% of the O sites (1.6×10²¹ cm⁻³)", "note": "It takes the site O 4i, beside 3 Ga (1 of them tetrahedral). Another site or form lies close, and the other methods might prefer it. In HSE06, r²SCAN, TASK and LAK its effect on the Fermi level is uncertain. In TASK it mixes so much with the band that its mass is rough.", "HSE06": 0.075, "r²SCAN": 0.221, "TASK": 0.156, "LAK": 0.216}, {"member": "5.56% of the O sites (3.2×10²¹ cm⁻³)", "note": "It takes the site O 4i, beside 3 Ga (1 of them tetrahedral). Another site or form lies close, and the other methods might prefer it. In HSE06, r²SCAN, TASK and LAK its carriers are neither clearly free nor clearly bound.", "HSE06": 0.366, "r²SCAN": 0.512, "TASK": 0.448, "LAK": 0.505}], "agreement": {"margin": 0.01, "all methods": {"on_each_member's_sign": {"agree": 4, "disagree": 0}, "on_each_pair's_order": {"agree": 6, "disagree": 0}}, "TASK against r²SCAN": {"on_each_member's_sign": {"agree": 4, "disagree": 0}, "on_each_pair's_order": {"agree": 6, "disagree": 0}, "mean_difference": -0.0515, "mean_absolute_difference_as_percent_of_the_mean_size": 21.9, "mean_absolute_difference_in_changes_between_members_as_percent_of_their_mean_size": 8.7}, "LAK against r²SCAN": {"on_each_member's_sign": {"agree": 4, "disagree": 0}, "on_each_pair's_order": {"agree": 6, "disagree": 0}, "mean_difference": -0.0045, "mean_absolute_difference_as_percent_of_the_mean_size": 1.9, "mean_absolute_difference_in_changes_between_members_as_percent_of_their_mean_size": 1.2}, "HSE06 against r²SCAN": {"on_each_member's_sign": {"agree": 3, "disagree": 0}, "on_each_pair's_order": {"agree": 3, "disagree": 0}, "mean_difference": -0.13, "mean_absolute_difference_as_percent_of_the_mean_size": 45.2, "mean_absolute_difference_in_changes_between_members_as_percent_of_their_mean_size": 12.8}}}, {"quantity": "the change in the gap once the lattice is free, in eV", "methods_and_checks": ["Plane-wave PAW calculations in VASP 6.6.1 (our patched build) of ordered supercells with the undoped lattice, on r²SCAN's structures (with rVV10 in a layered host), with no spin–orbit coupling. Our own script unfolds their bands onto the host's. None of these functionals has the carriers' dynamical screening, which narrows a real doped crystal's gap, and only the hybrid has part of their exchange. The gap's narrowing by carriers missed our check: for Si in β-Ga₂O₃ and Zn in GaAs, HSE06 gave only about 12% of that inferred from measurements, and the meta-GGAs about 5%. For 11 isovalent dopants in tetrahedral hosts and In₂O₃, HSE06's change of gap, with the lattice free, always had the measured sign, and a median error of 0.02 eV, or 18% (15 to 34% in the meta-GGAs). It missed our check on the differences between one host's dopants. The array's shape matters. For 147 dopants in two shapes of cell, scaled to one concentration, r²SCAN's change of gap differed by a median of 0.012 eV (28% of it), and for one in ten by over 0.04 eV, or more than its own size. The edges are the host's own, at a point 0.70 Å⁻¹ from Γ and at Γ, and each is the mean of any states that the dopant splits, at one k-point of the cell. Its own states, a split-off one or another valley may lie further into the gap. To that is added the undoped host's change of gap, in r²SCAN, under the strain that would free the doped cell."], "members": [{"member": "1.11% of the O sites (6.3×10²⁰ cm⁻³)", "note": "It takes the site O 4i, beside 3 Ga (1 of them tetrahedral). Another site or form lies close, and the other methods might prefer it.", "r²SCAN": 0.049, "TASK": 0.017, "LAK": 0.046}, {"member": "1.67% of the O sites (9.5×10²⁰ cm⁻³)", "note": "It takes the site O 4i, beside 3 Ga (1 of them tetrahedral). Another site or form lies close, and the other methods might prefer it. In HSE06, r²SCAN, TASK and LAK its effect on the Fermi level is uncertain.", "HSE06": -0.017, "r²SCAN": 0.08, "TASK": 0.034, "LAK": 0.076}, {"member": "2.78% of the O sites (1.6×10²¹ cm⁻³)", "note": "It takes the site O 4i, beside 3 Ga (1 of them tetrahedral). Another site or form lies close, and the other methods might prefer it. In HSE06, r²SCAN, TASK and LAK its effect on the Fermi level is uncertain. In TASK it mixes so much with the band that its mass is rough.", "HSE06": -0.002, "r²SCAN": 0.144, "TASK": 0.08, "LAK": 0.139}, {"member": "5.56% of the O sites (3.2×10²¹ cm⁻³)", "note": "It takes the site O 4i, beside 3 Ga (1 of them tetrahedral). Another site or form lies close, and the other methods might prefer it. In HSE06, r²SCAN, TASK and LAK its carriers are neither clearly free nor clearly bound.", "HSE06": 0.255, "r²SCAN": 0.401, "TASK": 0.337, "LAK": 0.394}], "agreement": {"margin": 0.01, "all methods": {"on_each_member's_sign": {"agree": 2, "disagree": 1, "too_close_to_tell": 1}, "on_each_pair's_order": {"agree": 6, "disagree": 0}}, "TASK against r²SCAN": {"on_each_member's_sign": {"agree": 4, "disagree": 0}, "on_each_pair's_order": {"agree": 6, "disagree": 0}, "mean_difference": -0.0515, "mean_absolute_difference_as_percent_of_the_mean_size": 30.6, "mean_absolute_difference_in_changes_between_members_as_percent_of_their_mean_size": 10.2}, "LAK against r²SCAN": {"on_each_member's_sign": {"agree": 4, "disagree": 0}, "on_each_pair's_order": {"agree": 6, "disagree": 0}, "mean_difference": -0.00475, "mean_absolute_difference_as_percent_of_the_mean_size": 2.8, "mean_absolute_difference_in_changes_between_members_as_percent_of_their_mean_size": 1.2}, "HSE06 against r²SCAN": {"on_each_member's_sign": {"agree": 1, "disagree": 1, "too_close_to_tell": 1}, "on_each_pair's_order": {"agree": 3, "disagree": 0}, "mean_difference": -0.13, "mean_absolute_difference_as_percent_of_the_mean_size": 62.2, "mean_absolute_difference_in_changes_between_members_as_percent_of_their_mean_size": 15.3}}}, {"quantity": "the Fermi level's depth into the conduction band, in eV", "methods_and_checks": ["Plane-wave PAW calculations in VASP 6.6.1 (our patched build) of ordered supercells with the undoped lattice, on r²SCAN's structures (with rVV10 in a layered host), with no spin–orbit coupling. Our own script unfolds their bands onto the host's. The rise of the absorption edge, or of the Fermi level over the valence edge, missed our check: for 10 donors in oxides and GaN, HSE06's was always above the measured one, by a median of 0.24 eV, or 82%, and the meta-GGAs' by 0.23 to 0.29 eV. It had the right order in 39 of the 41 pairs of one lab's samples that differ by over 0.05 eV. Between two shapes of cell, for 120 donors and acceptors in r²SCAN, the dopant's effect on the Fermi level differed by a median of 0.006 eV (2% of its depth), and for one in ten by over 0.04 eV (9%). Its effect on the mass differed by under 4% of the mass for nine in ten."], "members": [{"member": "1.11% of the O sites (6.3×10²⁰ cm⁻³)", "note": "It takes the site O 4i, beside 3 Ga (1 of them tetrahedral). Another site or form lies close, and the other methods might prefer it.", "r²SCAN": 0.78, "TASK": 0.725, "LAK": 0.764}, {"member": "1.67% of the O sites (9.5×10²⁰ cm⁻³)", "note": "It takes the site O 4i, beside 3 Ga (1 of them tetrahedral). Another site or form lies close, and the other methods might prefer it. In HSE06, r²SCAN, TASK and LAK its effect on the Fermi level is uncertain.", "HSE06": 0.884, "r²SCAN": 0.859, "TASK": 0.783, "LAK": 0.844}, {"member": "2.78% of the O sites (1.6×10²¹ cm⁻³)", "note": "It takes the site O 4i, beside 3 Ga (1 of them tetrahedral). Another site or form lies close, and the other methods might prefer it. In HSE06, r²SCAN, TASK and LAK its effect on the Fermi level is uncertain. In TASK it mixes so much with the band that its mass is rough.", "HSE06": 1.114, "r²SCAN": 1.054, "TASK": 0.984, "LAK": 1.04}], "agreement": {"margin": 0.03, "all methods": {"on_each_member's_sign": {"agree": 3, "disagree": 0}, "on_each_pair's_order": {"agree": 3, "disagree": 0}}, "TASK against r²SCAN": {"on_each_member's_sign": {"agree": 3, "disagree": 0}, "on_each_pair's_order": {"agree": 3, "disagree": 0}, "mean_difference": -0.067, "mean_absolute_difference_as_percent_of_the_mean_size": 7.5, "mean_absolute_difference_in_changes_between_members_as_percent_of_their_mean_size": 7.7}, "LAK against r²SCAN": {"on_each_member's_sign": {"agree": 3, "disagree": 0}, "on_each_pair's_order": {"agree": 3, "disagree": 0}, "mean_difference": -0.015, "mean_absolute_difference_as_percent_of_the_mean_size": 1.7, "mean_absolute_difference_in_changes_between_members_as_percent_of_their_mean_size": 0.7}, "HSE06 against r²SCAN": {"on_each_member's_sign": {"agree": 2, "disagree": 0}, "on_each_pair's_order": {"agree": 1, "disagree": 0}, "mean_difference": 0.0425, "mean_absolute_difference_as_percent_of_the_mean_size": 4.4, "mean_absolute_difference_in_changes_between_members_as_percent_of_their_mean_size": 17.9}}}, {"quantity": "the electrons' optical mass, in free electron masses", "methods_and_checks": ["Plane-wave PAW calculations in VASP 6.6.1 (our patched build) of ordered supercells with the undoped lattice, on r²SCAN's structures (with rVV10 in a layered host), with no spin–orbit coupling. Our own script unfolds their bands onto the host's. The masses missed our check against measured plasma energies: for 10 pairs of host and dopant, HSE06's median error was 32%, and the meta-GGAs' 19 to 34%. In HSE06, Mo in In₂O₃ got no mass, and counts as a miss. P in Ge was within 1%, Sn in In₂O₃ about 10% too light, C in GaAs 45% too heavy, and Nb in SrTiO₃ 65% too light. Two labs' masses for Al in ZnO themselves differ by a factor of 1.8. Between two shapes of cell, for 120 donors and acceptors in r²SCAN, the dopant's effect on the Fermi level differed by a median of 0.006 eV (2% of its depth), and for one in ten by over 0.04 eV (9%). Its effect on the mass differed by under 4% of the mass for nine in ten."], "members": [{"member": "1.11% of the O sites (6.3×10²⁰ cm⁻³)", "note": "It takes the site O 4i, beside 3 Ga (1 of them tetrahedral). Another site or form lies close, and the other methods might prefer it.", "r²SCAN": 0.408, "TASK": 0.425, "LAK": 0.411}, {"member": "1.67% of the O sites (9.5×10²⁰ cm⁻³)", "note": "It takes the site O 4i, beside 3 Ga (1 of them tetrahedral). Another site or form lies close, and the other methods might prefer it. In HSE06, r²SCAN, TASK and LAK its effect on the Fermi level is uncertain.", "HSE06": 0.49, "r²SCAN": 0.518, "TASK": 0.56, "LAK": 0.522}, {"member": "2.78% of the O sites (1.6×10²¹ cm⁻³)", "note": "It takes the site O 4i, beside 3 Ga (1 of them tetrahedral). Another site or form lies close, and the other methods might prefer it. In HSE06, r²SCAN, TASK and LAK its effect on the Fermi level is uncertain. In TASK it mixes so much with the band that its mass is rough.", "HSE06": 0.582, "r²SCAN": 0.624, "TASK": 0.653, "LAK": 0.626}], "agreement": {"margin": 0.05, "all methods": {"on_each_member's_sign": {"agree": 3, "disagree": 0}, "on_each_pair's_order": {"agree": 3, "disagree": 0}}, "TASK against r²SCAN": {"on_each_member's_sign": {"agree": 3, "disagree": 0}, "on_each_pair's_order": {"agree": 3, "disagree": 0}, "mean_difference": 0.0293, "mean_absolute_difference_as_percent_of_the_mean_size": 5.7, "mean_absolute_difference_in_changes_between_members_as_percent_of_their_mean_size": 11.6}, "LAK against r²SCAN": {"on_each_member's_sign": {"agree": 3, "disagree": 0}, "on_each_pair's_order": {"agree": 3, "disagree": 0}, "mean_difference": 0.003, "mean_absolute_difference_as_percent_of_the_mean_size": 0.6, "mean_absolute_difference_in_changes_between_members_as_percent_of_their_mean_size": 0.9}, "HSE06 against r²SCAN": {"on_each_member's_sign": {"agree": 2, "disagree": 0}, "on_each_pair's_order": {"agree": 1, "disagree": 0}, "mean_difference": -0.035, "mean_absolute_difference_as_percent_of_the_mean_size": 6.1, "mean_absolute_difference_in_changes_between_members_as_percent_of_their_mean_size": 13.2}}}, {"quantity": "the electrons' optical mass over that of the undoped host's rigid bands with as many, less one, in %", "methods_and_checks": ["Plane-wave PAW calculations in VASP 6.6.1 (our patched build) of ordered supercells with the undoped lattice, on r²SCAN's structures (with rVV10 in a layered host), with no spin–orbit coupling. Our own script unfolds their bands onto the host's. Between two shapes of cell, for 120 donors and acceptors in r²SCAN, the dopant's effect on the Fermi level differed by a median of 0.006 eV (2% of its depth), and for one in ten by over 0.04 eV (9%). Its effect on the mass differed by under 4% of the mass for nine in ten."], "members": [{"member": "1.11% of the O sites (6.3×10²⁰ cm⁻³)", "note": "It takes the site O 4i, beside 3 Ga (1 of them tetrahedral). Another site or form lies close, and the other methods might prefer it.", "r²SCAN": 5.0, "TASK": 5.0, "LAK": 5.0}, {"member": "1.67% of the O sites (9.5×10²⁰ cm⁻³)", "note": "It takes the site O 4i, beside 3 Ga (1 of them tetrahedral). Another site or form lies close, and the other methods might prefer it. In HSE06, r²SCAN, TASK and LAK its effect on the Fermi level is uncertain.", "HSE06": 19.0, "r²SCAN": 22.0, "TASK": 28.0, "LAK": 22.0}, {"member": "2.78% of the O sites (1.6×10²¹ cm⁻³)", "note": "It takes the site O 4i, beside 3 Ga (1 of them tetrahedral). Another site or form lies close, and the other methods might prefer it. In HSE06, r²SCAN, TASK and LAK its effect on the Fermi level is uncertain. In TASK it mixes so much with the band that its mass is rough.", "HSE06": 25.0, "r²SCAN": 29.0, "TASK": 33.0, "LAK": 30.0}], "agreement": {"margin": 8.0, "all methods": {"on_each_member's_sign": {"agree": 2, "disagree": 0, "too_close_to_tell": 1}, "on_each_pair's_order": {"agree": 2, "disagree": 0, "too_close_to_tell": 1}}, "TASK against r²SCAN": {"on_each_member's_sign": {"agree": 2, "disagree": 0, "too_close_to_tell": 1}, "on_each_pair's_order": {"agree": 2, "disagree": 0, "too_close_to_tell": 1}, "mean_difference": 3.33, "mean_absolute_difference_as_percent_of_the_mean_size": 17.9, "mean_absolute_difference_in_changes_between_members_as_percent_of_their_mean_size": 25.0}, "LAK against r²SCAN": {"on_each_member's_sign": {"agree": 2, "disagree": 0, "too_close_to_tell": 1}, "on_each_pair's_order": {"agree": 2, "disagree": 0, "too_close_to_tell": 1}, "mean_difference": 0.333, "mean_absolute_difference_as_percent_of_the_mean_size": 1.8, "mean_absolute_difference_in_changes_between_members_as_percent_of_their_mean_size": 4.2}, "HSE06 against r²SCAN": {"on_each_member's_sign": {"agree": 2, "disagree": 0}, "on_each_pair's_order": {"agree": 0, "disagree": 0, "too_close_to_tell": 1}, "mean_difference": -3.5, "mean_absolute_difference_as_percent_of_the_mean_size": 13.7, "mean_absolute_difference_in_changes_between_members_as_percent_of_their_mean_size": null}}}, {"quantity": "the rise of the vertical absorption edge with electrons, at the undoped lattice, in eV", "methods_and_checks": ["Plane-wave PAW calculations in VASP 6.6.1 (our patched build) of ordered supercells with the undoped lattice, on r²SCAN's structures (with rVV10 in a layered host), with no spin–orbit coupling. Our own script unfolds their bands onto the host's. None of these functionals has the carriers' dynamical screening, which narrows a real doped crystal's gap, and only the hybrid has part of their exchange. The rise of the absorption edge, or of the Fermi level over the valence edge, missed our check: for 10 donors in oxides and GaN, HSE06's was always above the measured one, by a median of 0.24 eV, or 82%, and the meta-GGAs' by 0.23 to 0.29 eV. It had the right order in 39 of the 41 pairs of one lab's samples that differ by over 0.05 eV."], "members": [{"member": "1.11% of the O sites (6.3×10²⁰ cm⁻³)", "note": "It takes the site O 4i, beside 3 Ga (1 of them tetrahedral). Another site or form lies close, and the other methods might prefer it.", "r²SCAN": 0.863, "TASK": 0.777, "LAK": 0.844}, {"member": "1.67% of the O sites (9.5×10²⁰ cm⁻³)", "note": "It takes the site O 4i, beside 3 Ga (1 of them tetrahedral). Another site or form lies close, and the other methods might prefer it. In HSE06, r²SCAN, TASK and LAK its effect on the Fermi level is uncertain.", "HSE06": 0.923, "r²SCAN": 0.989, "TASK": 0.868, "LAK": 0.969}, {"member": "2.78% of the O sites (1.6×10²¹ cm⁻³)", "note": "It takes the site O 4i, beside 3 Ga (1 of them tetrahedral). Another site or form lies close, and the other methods might prefer it. In HSE06, r²SCAN, TASK and LAK its effect on the Fermi level is uncertain. In TASK it mixes so much with the band that its mass is rough.", "HSE06": 1.203, "r²SCAN": 1.28, "TASK": 1.147, "LAK": 1.26}], "agreement": {"margin": 0.03, "all methods": {"on_each_member's_sign": {"agree": 3, "disagree": 0}, "on_each_pair's_order": {"agree": 3, "disagree": 0}}, "TASK against r²SCAN": {"on_each_member's_sign": {"agree": 3, "disagree": 0}, "on_each_pair's_order": {"agree": 3, "disagree": 0}, "mean_difference": -0.113, "mean_absolute_difference_as_percent_of_the_mean_size": 10.9, "mean_absolute_difference_in_changes_between_members_as_percent_of_their_mean_size": 11.3}, "LAK against r²SCAN": {"on_each_member's_sign": {"agree": 3, "disagree": 0}, "on_each_pair's_order": {"agree": 3, "disagree": 0}, "mean_difference": -0.0197, "mean_absolute_difference_as_percent_of_the_mean_size": 1.9, "mean_absolute_difference_in_changes_between_members_as_percent_of_their_mean_size": 0.2}, "HSE06 against r²SCAN": {"on_each_member's_sign": {"agree": 2, "disagree": 0}, "on_each_pair's_order": {"agree": 1, "disagree": 0}, "mean_difference": -0.0715, "mean_absolute_difference_as_percent_of_the_mean_size": 6.3, "mean_absolute_difference_in_changes_between_members_as_percent_of_their_mean_size": 3.8}}}, {"quantity": "the lattice's mean linear strain over the dopants' density, in Å³", "methods_and_checks": ["r²SCAN in VASP 6.6.1 (our patched build): the stress of an ordered supercell, relaxed at the undoped lattice, over the host's stiffness. Against measured lattices, for 17 dopants in Si, Ge, diamond, GaAs, GaSb and two oxides, the median error in the strain over the dopants' density was 0.25 Å³, or 9%, with every sign right, which passed our check. In those oxides, Nb's in SrTiO₃ was 1% too large, and Sn's in In₂O₃ 37% too small. It has no layered host."], "members": [{"member": "1.11% of the O sites (6.3×10²⁰ cm⁻³)", "note": "It takes the site O 4i, beside 3 Ga (1 of them tetrahedral). Another site or form lies close, and the other methods might prefer it.", "r²SCAN": 2.17}, {"member": "1.67% of the O sites (9.5×10²⁰ cm⁻³)", "note": "It takes the site O 4i, beside 3 Ga (1 of them tetrahedral). Another site or form lies close, and the other methods might prefer it. In HSE06, r²SCAN, TASK and LAK its effect on the Fermi level is uncertain.", "r²SCAN": 2.14}, {"member": "2.78% of the O sites (1.6×10²¹ cm⁻³)", "note": "It takes the site O 4i, beside 3 Ga (1 of them tetrahedral). Another site or form lies close, and the other methods might prefer it. In HSE06, r²SCAN, TASK and LAK its effect on the Fermi level is uncertain. In TASK it mixes so much with the band that its mass is rough.", "r²SCAN": 2.05}, {"member": "5.56% of the O sites (3.2×10²¹ cm⁻³)", "note": "It takes the site O 4i, beside 3 Ga (1 of them tetrahedral). Another site or form lies close, and the other methods might prefer it. In HSE06, r²SCAN, TASK and LAK its carriers are neither clearly free nor clearly bound.", "r²SCAN": 1.43}]}]}